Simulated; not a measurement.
{"formula": "Ba2CuO3", "space_group": "Immm", "property": "barrier to an ion's migration", "of": {"ion": "Ba", "charge": 2, "mechanism": "vacancy", "path": "the easiest"}, "method": {"name": "r²SCAN in a supercell, on paths from nudged elastic bands in the learned potential PET-OMat", "program": "The DFT code, with UPET 0.3.1 and ASE 3.30 for the paths", "known_error": "For doubly charged ions in magnets we have compared only two barriers with measurements, and r²SCAN+U was within the measured range for Co in CoO, and 0.4 eV above it for Ni in NiO, where half of that came from a saddle that ended in a higher electronic state."}, "notes": ["The barrier is the least energy, above the lowest form of one isolated vacancy, at which the hops that were found join into an endless path. The energy to make the vacancy, its binding to other defects, and zero-point motion are left out.", "The supercell has 96 atoms and repeats every 11.2 Å, with the crystal's lattice held. The vacancy is made by removing Ba²⁺, against a uniform background charge, so no polaron goes with it.", "The potential's own values and the size corrections come from structures that the learned potential PET-OMat relaxed and DFT didn't. The potential was trained on PBE, and has no notion of charge.", "Each energy has its own size correction, for the strain between the defect and its periodic copies, which the potential finds in a cell of 288 atoms. By a sum over point charges, the charge's interaction with its copies makes the barrier too high by about 0.6 eV divided by the static permittivity, which wasn't calculated.", "Fixed settings of the search for hops, unless a run says otherwise: BFGS relaxes the defect's forms to 0.015 eV/Å or for 150 steps, whichever comes first. A band starts with 5 to 9 images between its ends, and has springs of 1 eV/Å² and the improved tangent. FIRE moves it to 0.3 eV/Å or for 25 steps, and then, with its top image climbing and looser limits for the others, to 0.04 eV/Å or for 80 steps. A band that passes a resting place is split there. A top image that hasn't settled is then moved on its own, by BFGS. A hop is given up if its ends relax to other places, if over 0.12 eV/Å is left on its top image, or if an atom jumps over 2.2 Å between images. In a larger cell BFGS relaxes each form and saddle to 0.01 eV/Å or for 110 steps, with a saddle kept from moving along its band. Any band still running 120 minutes into the search is stopped, and so is any relaxation at 180 minutes.", "Fixed settings of DFT's correction of a hop: it takes up to 10 quasi-Newton steps, which start from the potential's force constants and move no atom over 0.2 Å. They end once the next is predicted to change the energy by under 0.02 eV, or 0.06 after the last that is allowed, and that change is added. A saddle whose first forces reach 0.15 eV/Å (rms) is also tested by a step off it, if any step is left.", "The remaining notes are on the crystal's structure and ground state.", "r²SCAN can choose the wrong magnetic order, or give one to a crystal that really has none."], "caution": "Some of these results are doubtful; see the notes after them.", "values": {"barrier_eV": 1.53, "path_crosses_the_crystal": "along a", "hops_calculated_in_DFT": [{"between": "two Ba sites", "length_Å": 3.8, "direction": "along a", "saddle_above_the_lowest_form_eV": 1.53}], "neighbours_of_the_moving_ion": {"at_the_limiting_saddle": "3 O at 2.42 Å, 2 more O at 2.90 Å and 2 Cu at 3.25 Å", "nearest_other_atom_there": "Ba at 3.24 Å", "nearest_O_there_had_they_not_moved": "2.11 to 2.40 Å", "nearest_O_when_it_is_on_its_lattice_site": "7 at 2.69 to 2.80 Å"}, "size_correction_in_the_barrier_eV": -0.04, "by_the_learned_potential_alone": {"barrier_eV": 1.73, "energies_along_the_limiting_hop_without_size_correction_eV": [0.0, 0.31, 1.0, 1.57, 1.77, 1.57, 1.0, 0.31, 0.0], "limiting_hop_bows_by_Å": 0.5}}, "structure": {"cell": {"a": 3.802, "b": 4.105, "c": 13.091}, "sites": [["Ba", "4i", 0, 0, 0.3544], ["Cu", "2a", 0, 0, 0], ["O", "2d", 0.5, 0, 0.5], ["O", "4i", 0, 0, 0.1469]], "relaxed_in": "r²SCAN", "starting_structure": "a calculated one from the Materials Project"}, "ground_state": {"method": "r²SCAN", "program": "dft", "energy_above_hull_meV_per_atom": 0, "magnetic_order": "antiferromagnetic"}, "notes_on_the_results": {"notes": ["The supercell's net moment is 0.0 μB with the vacancy at rest, and 0.0 at the saddle. Each was started from one pattern of spins, and other states of the spins or orbitals, which weren't searched, could shift the barrier.", "On the potential's vacancy and saddle, r²SCAN found forces of 0.16 eV/Å (rms). Relaxing them in r²SCAN moved atoms by up to 0.05 Å. That took 1 step for the vacancy and 1 step for the saddle.", "Joining hops into one network in all three directions takes 1.96 eV, by a calculation that rests partly on structures which only the potential relaxed.", "To the potential this lattice is squeezed, with a mean pressure of 3.0 GPa, which can shift its own values. PET-OMat takes no spins as input, and learned mostly from parallel ones.", "In the supercell the potential has 1.77 eV for the saddle that limits its own easiest path, and on the same structures, with no atom moved, a second potential, MACE-MPA-0, has 1.84 eV.", "The search follows a limited number of forms and hops, and can miss a lower path. Of 7 candidate hops, 4 were followed to a saddle.", "The remaining notes are on the crystal's structure and ground state.", "Without a U, the gap in r²SCAN of a compound with moments on an open d shell can be several times too narrow."]}, "run_times": {"this_property": ["The learned potential PET-OMat, relaxations and nudged elastic bands for a vacancy's hops (95 atoms, at least 4 paths, minima and saddles relaxed again with 287 atoms): 2.2 min on 16 vCPUs (AMD EPYC).", "The learned potential PET-OMat, finite-difference Hessian to precondition DFT's steps, 2 runs (95 atoms): 69 s to 1.7 min each on 4 vCPUs (AMD EPYC).", "r²SCAN single point, 5 runs (95 atoms, 1 k-point, spin-polarised, charged cell): 26 to 34 s each on 16 vCPUs (AMD EPYC), summing to 2.5 min.", "Together these used 88 vCPU-minutes."]}}